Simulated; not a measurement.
{"formula": "PbCuAsS3", "space_group": "Pmn2_1", "property": "relaxed structure and ground state", "method": {"name": "PBEsol", "program": "dft", "in_general": "The crystal is relaxed with density functional theory in a plane-wave PAW code, using PBEsol, a GGA functional, with spin. DFT starts from a learned potential's guess (PET-MAD or PET-OMat) where that lies near the starting structure, and from the starting structure too where the guess goes far. A few collinear magnetic orders are tried wherever a moment survives, and the relaxation keeps the starting symmetry unless such an order lowers it. All this is at 0 K, for perfectly ordered crystals, without zero-point energy, spin–orbit coupling, a Hubbard U or long-range dispersion forces.", "caveats": ["Spin–orbit coupling, which is left out, may narrow or close this gap. In our tests on 186 insulators with lead, pooled over methods from PBE and r²SCAN to hybrids and G₀W₀, it took 0.3 eV off the gap in the median, and up to 1.4."]}, "values": {"volume_Å3_per_atom": 21.89, "density_g_per_cm3": 5.59, "formation_energy_eV_per_atom": -0.325, "band_gap_eV": 0.73, "least_direct_gap_eV": 0.73, "magnetic_order": "none"}, "structure": {"cell": {"a": 7.582, "b": 7.967, "c": 8.699}, "sites": [["Pb", "2a", 0, 0.0596, 0], ["Pb", "2a", 0, 0.4192, 0.3053], ["Cu", "4b", 0.2406, 0.2217, 0.7375], ["As", "2a", 0, 0.003, 0.4694], ["As", "2a", 0, 0.5652, 0.8844], ["S", "2a", 0, 0.254, 0.5923], ["S", "2a", 0, 0.7212, 0.1079], ["S", "4b", 0.2257, 0.0587, 0.3021], ["S", "4b", 0.2299, 0.3922, 0.9498]], "relaxed_in": "PBEsol", "starting_structure": "a measured one from the Crystallography Open Database", "before_relaxation": {"space_group": "Pmn2_1", "cell": {"a": 7.634, "b": 8.076, "c": 8.737}, "sites": [["Pb", "2a", 0, 0.0537, 0], ["Pb", "2a", 0, 0.421, 0.3134], ["Cu", "4b", 0.2411, 0.2257, 0.7348], ["As", "2a", 0, 0.0041, 0.4646], ["As", "2a", 0, 0.5632, 0.8809], ["S", "2a", 0, 0.2515, 0.5863], ["S", "2a", 0, 0.722, 0.0997], ["S", "4b", 0.2247, 0.0587, 0.3013], ["S", "4b", 0.2294, 0.3958, 0.9507]]}}, "measured": ["Measured at an unlisted temperature: a = 7.634 Å, b = 8.076 Å and c = 8.737 Å (Edenharter et al., Zeitschrift für Kristallographie 131, 397, 1970; COD 9008199). The relaxed volume is 2.5% smaller. In the measured cell, the relaxed fractional coordinates put every atom within 0.09 Å of its measured place."], "notes_on_the_results": {"notes": ["Relaxed PbCuAsS₃: space group Pmn2_1, 24 atoms in the primitive cell, 21.89 Å³ per atom, 5.59 g/cm³", "Neighbours: Pb1 has 7 S (3 at 2.86, 2 at 3.14 and 2 at 3.20 Å) and 2 Cu at 3.20 Å. Pb2 has 6 S (4 at 2.82 to 2.96 and 2 at 3.34 Å) [2 more S at 3.56 Å]. Cu has 4 S at 2.23 to 2.32 Å and 1 Pb at 3.20 Å [CuS₄ tetrahedron, angles 102 to 113°]. As1 and As2 have 3 S at 2.27 to 2.31 Å [AsS₃ trigonal pyramid]. S1 has 2 Cu at 2.23 Å, 1 As at 2.27 Å and 1 Pb at 2.82 Å. S2 has 1 As at 2.31 Å, 2 Cu at 2.31 Å and 2 Pb at 2.86 and 2.96 Å. S3 has 1 As at 2.29 Å, 1 Cu at 2.32 Å (As–S–Cu 93°) and 3 Pb (1 at 2.86, 1 at 3.14 and 1 at 3.34 Å). S4 has 1 As at 2.29 Å, 1 Cu at 2.29 Å (As–S–Cu 101°) and 2 Pb at 2.83 and 3.20 Å. The shortest Pb–As distance is 3.61 Å, Cu–Cu 3.65 Å and Pb–Pb 3.91 Å.", "Formation energy: −0.325 eV per atom, from fcc Pb (space group Fm-3m), fcc Cu (space group Fm-3m), grey As (space group R-3m) and orthorhombic S₈ (space group Fddd).", "Magnetism: no moments survive from a start with parallel spins.", "Band gap (PBEsol): 0.73 eV, direct, at Γ. Spin–orbit coupling, which is left out, may narrow or close this gap. In our tests on 186 insulators with lead, pooled over methods from PBE and r²SCAN to hybrids and G₀W₀, it took 0.3 eV off the gap in the median, and up to 1.4."]}, "run_times": {"this_calculation": ["The learned potential PET-MAD, first guess at the structure, which DFT may not use (24 atoms): 19 s on 4 vCPUs (AMD EPYC).", "PBEsol single point, 3 runs (24 atoms): from 49 s (3×3×3 k-mesh, spin-polarised) to 55 s (128 k-points) on 4 vCPUs (AMD EPYC), summing to 2.5 min.", "PBEsol relaxation (24 atoms, 36 k-points, 9 steps): 74 s on 16 vCPUs (AMD EPYC).", "PBEsol single point with band energies (24 atoms, 54 k-points, bands at 70 k-points): 88 s on 16 vCPUs (Intel Xeon).", "PBEsol single point with band energies (24 atoms, 54 k-points, bands at 4 k-points): 49 s on 4 vCPUs (AMD EPYC).", "Together these used 58 vCPU-minutes."]}}